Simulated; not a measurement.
{"material": "amorphous Zn₄₆Ga₂₃In₁₇W₁₄ oxide", "nominal_atomic_percent": {"Ga": 9.27, "In": 6.85, "O": 59.68, "W": 5.65, "Zn": 18.55}, "how_its_cells_were_made": "The learned potential PET-MAD-S 1.6 cooled 6 melts of about 100 atoms (starting temperature 2900 to 3500 K) at 63 to 78 K/ps, with its pressure corrected to DFT's, to 45% of their starting temperature, and then to 300 K in a few ps. VASP, in r²SCAN+rVV10 without spin, then relaxed each glass's atoms and volume at 0 K. Springs kept the hot anions from pairing. So fast a quench leaves more disorder than a real glass has, and the composition may really crystallise or unmix.", "cell": "Number 2 of 6. One cell's values scatter about the glass's.", "atoms_in_the_cell": {"Ga": 9, "In": 7, "O": 57, "W": 5, "Zn": 18}, "structure": {"method": "A learned potential's quench, last relaxed in r²SCAN+rVV10 by our DFT code.", "cubic_cell_side_angstrom": 10.71, "positions_angstrom": {"Ga": [[3.7, 6.98, 5.3], [8.95, 10.3, 0.07], [1.25, 9.68, 9.39], [2.89, 7.87, 2.0], [1.53, 1.69, 3.84], [7.17, 7.94, 9.72], [8.63, 2.43, 9.87], [2.0, 6.72, 9.88], [4.44, 10.1, 4.23]], "In": [[1.81, 1.94, 8.84], [4.88, 8.77, 7.41], [4.05, 2.11, 5.93], [0.16, 2.35, 1.16], [8.63, 7.52, 2.45], [3.46, 0.43, 1.17], [1.34, 4.01, 6.21]], "O": [[10.65, 2.1, 9.77], [7.74, 8.9, 0.53], [7.52, 5.13, 6.67], [0.85, 5.37, 3.45], [9.76, 0.31, 1.6], [2.12, 1.76, 6.81], [4.69, 5.66, 4.45], [9.41, 6.28, 0.93], [10.36, 8.31, 3.08], [1.67, 3.98, 8.23], [2.34, 3.22, 4.59], [10.4, 2.4, 3.3], [2.69, 7.24, 3.7], [1.16, 4.16, 0.49], [5.29, 1.31, 7.81], [6.69, 4.59, 2.25], [6.92, 9.67, 7.16], [10.46, 9.19, 10.39], [4.55, 7.51, 1.32], [6.7, 7.61, 2.82], [8.98, 3.95, 8.75], [10.26, 6.98, 6.06], [6.65, 2.91, 9.82], [3.44, 5.59, 9.75], [2.23, 5.97, 6.23], [7.64, 7.65, 5.48], [5.45, 8.3, 9.34], [2.17, 8.2, 8.77], [4.61, 8.64, 5.25], [3.7, 2.69, 9.75], [4.9, 10.27, 2.5], [10.01, 4.23, 5.82], [5.07, 2.95, 4.19], [3.06, 0.53, 4.69], [7.89, 1.75, 6.73], [8.95, 3.26, 0.78], [4.63, 6.7, 7.04], [2.27, 9.57, 1.9], [0.43, 6.25, 9.02], [2.25, 0.32, 10.09], [5.65, 0.59, 5.2], [8.48, 7.32, 8.61], [4.08, 4.57, 2.04], [8.33, 10.54, 4.69], [1.52, 8.7, 5.77], [5.16, 0.25, 10.39], [8.74, 5.73, 3.93], [7.22, 1.94, 2.84], [6.8, 6.05, 10.3], [1.65, 7.05, 0.91], [3.35, 10.19, 7.09], [4.87, 2.17, 1.31], [0.66, 10.45, 7.77], [8.15, 0.7, 9.65], [0.63, 0.49, 4.96], [1.97, 1.66, 2.05], [4.56, 3.82, 6.95]], "W": [[5.28, 1.79, 9.51], [7.23, 0.26, 6.01], [1.72, 10.43, 6.26], [5.81, 3.01, 2.59], [8.65, 6.29, 5.65]], "Zn": [[4.91, 6.64, 10.33], [0.8, 7.28, 4.27], [7.96, 4.9, 0.8], [9.86, 7.32, 10.0], [5.61, 5.12, 6.05], [7.76, 5.45, 8.7], [0.4, 9.61, 1.91], [5.97, 8.95, 1.64], [1.11, 7.22, 7.28], [8.77, 3.36, 6.92], [10.09, 4.19, 3.84], [2.86, 4.83, 3.5], [8.93, 1.07, 3.24], [0.15, 4.31, 9.43], [0.47, 5.64, 1.59], [3.47, 5.14, 7.83], [3.14, 4.1, 0.46], [5.4, 6.15, 2.68]]}}, "density": {"method": "The volume that VASP's r²SCAN+rVV10 gave after the learned potential's quench.", "known_error": "It was 4% from the measured density (root mean square) in 45 oxide glasses and dense films.", "g_per_cm3": 6.0}, "thermal_conductivity": {"method": "Calculated by the harmonic theory of Allen and Feldman, in r²SCAN+rVV10 without spin, by our plane-wave PAW DFT code. That relaxed the cell's atoms again at its volume, to 0.003 eV/Å, and found its force constants by perturbation theory, at 500 eV and Γ. They were interpolated to 4×4×4 wavevectors, with the long-ranged forces of the Born charges. A mode's diffusivity sums its couplings to the others by the heat flux, and we gave that sum's delta function a Gaussian's standard deviation of 1 meV, which is four spacings of the lower half of the modes. The modes have Bose–Einstein statistics, and the structure is frozen at every temperature. Anharmonicity, the long free paths of sound waves, any electrons' heat and a film's interfaces are left out.", "known_error": "It usually reads low, and it failed its check on films. For about 55 bulk oxide glasses at room temperature, it gave a median 0.8 of the measured value, and 0.65 to 1.1 for eight in ten. About a quarter of those were measured as diffusivities, which we multiplied by our own heat capacities. For 19 oxide and nitride films the median was 0.8 too, but that range was 0.5 to 1.6, and it predicted the changes between one laboratory's films no better than assuming none. In–Zn and In–Ga–Zn oxides read 0.45 to 0.75, and no oxide of Hf or Zr could be checked. Other temperatures are nearly unchecked, and the cold values can be much lower still, as Si₃N₄'s was at 100 K.", "at_300_k_w_per_m_k": 0.628, "along_x_y_and_z_at_300_k_w_per_m_k": [0.605, 0.643, 0.638], "by_temperature_w_per_m_k": {"100 K": 0.382, "150 K": 0.486, "200 K": 0.553, "250 K": 0.597, "300 K": 0.628, "400 K": 0.667, "500 K": 0.688, "600 K": 0.701}}, "dielectric_response": {"method": "Perturbation theory in r²SCAN+rVV10 by our DFT code, on a shifted 2×2×2 mesh, with the ions' part from the harmonic modes at Γ. One soft mode can dominate that part in a cell.", "known_error": "These weren't themselves checked against measurements. In 356 oxide cells both constants were a median 2% above those of a method in VASP, whose static constant erred by about 25% against measured oxides. That one was 1.6 to 1.8 times too high for five of nine films with much La or Zr, and only 0.4 to 0.6 of the four highest measured constants, those of Nb₂O₅, SrTa₂O₆, LaLuO₃ and a bismuth borate.", "electronic_dielectric_constant": 3.91, "static_dielectric_constant": 12.0, "mean_born_charges_e": {"Ga": 2.88, "In": 3.3, "O": -1.97, "W": 4.82, "Zn": 2.17}}, "run_times": ["r²SCAN+rVV10 relaxation, perturbation theory with a field and Allen–Feldman sums in our DFT code (96 atoms): 582 s on 16 vCPUs (AMD EPYC)."]}